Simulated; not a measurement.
{"formula": "Mg2SiO4", "space_group": "Pnma", "property": "electric field gradients and quadrupole couplings", "method": {"name": "r²SCAN", "program": "our DFT code", "known_error": "In our tests on 74 crystals, 83 quadrupole couplings of various elements lay typically 10% from the measured ones, and within 25% four times in five, though small ones can be far off."}, "notes": ["The gradients are for atoms at rest. Vzz is the tensor's principal value of largest size. A coupling is the size of eQVzz/h, for the isotope's tabulated quadrupole moment Q (Stone, IAEA, INDC(NDS)-0833, 2021). A site's number counts its element's sites in the structure's order.", "The remaining notes are on the crystal's structure and ground state.", "The gap in r²SCAN is typically 20 to 30% too narrow, by our tests."], "caution": "Some of these results are doubtful; see the notes after them.", "values": {"sites": {"Mg1": {"Vzz_1e21_V_per_m2": 1.0, "asymmetry": 0.94, "Vzz_axis": "at 68° to its shortest bond (to O)", "isotope": "25Mg", "quadrupole_coupling_size_MHz": 4.79, "highest_NQR_line_MHz": 1.28}, "Mg2": {"Vzz_1e21_V_per_m2": 0.89, "asymmetry": 0.38, "Vzz_axis": "at 77° to its shortest bond (to O)", "isotope": "25Mg", "quadrupole_coupling_size_MHz": 4.3, "highest_NQR_line_MHz": 1.26}, "Si": {"Vzz_1e21_V_per_m2": -1.91, "asymmetry": 0.78}, "O1": {"Vzz_1e21_V_per_m2": 4.45, "asymmetry": 0.4, "isotope": "17O", "quadrupole_coupling_size_MHz": 2.75, "highest_NQR_line_MHz": 0.801}, "O2": {"Vzz_1e21_V_per_m2": 4.92, "asymmetry": 0.27, "isotope": "17O", "quadrupole_coupling_size_MHz": 3.05, "highest_NQR_line_MHz": 0.901}, "O3": {"Vzz_1e21_V_per_m2": 4.28, "asymmetry": 0.16, "isotope": "17O", "quadrupole_coupling_size_MHz": 2.65, "highest_NQR_line_MHz": 0.791}}}, "structure": {"cell": {"a": 10.183, "b": 5.974, "c": 4.752}, "sites": [["Mg", "4a", 0, 0, 0], ["Mg", "4c", 0.2233, 0.25, 0.4911], ["Si", "4c", 0.4062, 0.25, 0.9259], ["O", "4c", 0.0535, 0.25, 0.722], ["O", "4c", 0.4084, 0.25, 0.266], ["O", "8d", 0.163, 0.5326, 0.2765]], "relaxed_in": "r²SCAN", "starting_structure": "a measured one from the Crystallography Open Database"}, "measured": ["The measured quadrupole coupling of its Mg atoms is 4.996 MHz, for ²⁵Mg, the larger of two sites' couplings, by nuclear magnetic resonance, on a single crystal (quoted by MacKenzie and Meinhold, American Mineralogist, 1994)."], "ground_state": {"method": "r²SCAN", "program": "our DFT code", "energy_above_hull_meV_per_atom": 0, "magnetic_order": "none"}, "notes_on_the_results": {"notes": ["Where the asymmetry is near 1, Vzz's sign and axis say little.", "The remaining notes are on the crystal's structure and ground state.", "Only estimates put some other structures of this formula higher, so one may still be lower. They rest partly on a stored DFT result in ABINIT's r²SCAN, shifted by a fit to the scale of our DFT code's r²SCAN, and partly on structures that a learned potential relaxed, and DFT didn't."]}, "run_times": {"this_property": ["Our DFT code, r²SCAN single point with electric field gradients (28 atoms, 140 k-points): 4 s on 16 vCPUs (AMD EPYC)."]}}